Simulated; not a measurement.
{"formula": "PdSe2", "space_group": "Pbca", "property": "the electronic and static permittivities, Born charges and optical vibrations at Γ", "method": {"name": "the dielectric response, starting from the crystal as relaxed in r²SCAN+D4", "program": "our DFT code", "run_in": "r²SCAN+D4", "as_run": ["Our DFT code calculated the response to a field by perturbation theory in r²SCAN, and the vibrations at Γ from displacements in r²SCAN+D4, for the relaxed crystal."], "by_quantity": ["birefringence: r²SCAN, of the electrons alone, at long wavelengths; in size", "electronic permittivity: r²SCAN", "refractive index: r²SCAN, of the electrons alone, at long wavelengths"], "in_general": "Perturbation theory gives the electronic permittivity and, except in most magnets, the Born charges. Where it can't take the ground state's functional, another stands in. Harmonic vibrations give the ions' part. Against measurements, r²SCAN's electronic permittivity was typically 5% off (HSE06's 2%), at worst 31% high or 66% low, and the top frequency 3%. Across 120 crystals, r²SCAN's static permittivity was typically 4% off below 20, and 21% above. Our DFT code gives the electrons' response and force constants. A repeat uses VASP. Our own scripts take slopes where runs give only forces or Berry phases, impose symmetry and sum rules, find the modes, and apply Gonze and Lee's formulas.", "caveats": ["In our tests r²SCAN's ε∞ was 7% above measurement in GaAs, but 29% in Cu₂O, whose band edge has d states."]}, "notes": ["Our DFT code calculated the response to a field by perturbation theory in r²SCAN, and the vibrations at Γ from displacements in r²SCAN+D4, for the relaxed crystal."], "caution": "Some of these results are doubtful; see the notes after them.", "structure": {"cell": {"a": 5.762, "b": 5.896, "c": 7.89}, "sites": [["Pd", "4a", 0, 0, 0], ["Se", "8c", 0.1113, 0.1186, 0.4084]], "relaxed_in": "r²SCAN+D4", "starting_structure": "a measured one from the Crystallography Open Database"}, "values": {"electronic_permittivity": "14.02 (in r²SCAN)", "static_permittivity": 14.8, "refractive_index": "3.744 (in r²SCAN)", "birefringence": "1.2 (in r²SCAN)", "lowest_optical_vibration_at_Γ_in_cm⁻¹": 20, "highest_vibration_at_Γ_without_the_longitudinal_shift_in_cm⁻¹": 268, "highest_vibration_at_Γ_with_the_longitudinal_shift_in_cm⁻¹": 268}, "notes_on_the_results": {"notes": ["Electronic permittivity ε∞, with the ions held: 16.84 along a, 16.78 along b and 8.43 along c, with a mean of 14.02. Well below the gap and above the vibrations, the mean gives a refractive index of 3.744, and the birefringence is 1.200. Light that passes straight through the layers has indices of 4.097 and 4.104, which differ by 0.007. In r²SCAN, whose gaps are usually too narrow, the least direct gap is only 0.79 eV, so the index and the figures that follow from it may be too large. In our tests r²SCAN's ε∞ was 7% above measurement in GaAs, but 29% in Cu₂O, whose band edge has d states.", "Born charges in e, as means over directions: Pd −0.65 (principal values −1.10, −0.96 and +0.11), Se +0.33 (principal values −0.34, +0.04 and +1.27).", "Static permittivity, with the ions free and the cell held: 17.9 along a, 18.1 along b and 8.47 along c, with a mean of 14.8. For a field straight across the layers it is 8.47. Of the 0.80 that the ions add to the mean, 0.31 comes from the vibration at 120 cm⁻¹ (kinetic energy 57% Se and 43% Pd), 0.21 from that at 135 cm⁻¹ (53% Se and 47% Pd) and 0.08 from that at 100 cm⁻¹ (97% Se). The polar vibrations' mean frequency, weighted by what each adds and taken over inverse squares, is 129 cm⁻¹. That leaves out those under 100 cm⁻¹, which together add only 0.01.", "Optical vibrations at Γ, without the longitudinal shift, run from 20 to 268 cm⁻¹, and number 33. The lowest one's kinetic energy is 58% Se and 42% Pd, and the highest one's 100% Se. With the field that a long polar wave brings, the polar vibrations reach 251 cm⁻¹ at most, so the highest frequency is still the 268 of one that isn't polar."], "on_the_method": {"caveats": ["In r²SCAN, whose gaps are usually too narrow, the least direct gap is only 0.79 eV, so the index and the figures that follow from it may be too large."]}}, "run_times": {"this_calculation": ["Our DFT code, r²SCAN+D4 finite-difference Γ-point phonons with their ground state (12 atoms, 150 k-points): 1.9 min on 16 vCPUs (AMD EPYC).", "Our DFT code, r²SCAN DFPT permittivity and Born charges with their ground state (12 atoms, 150 k-points, further k-points of its own for the field's response): 77 s on 16 vCPUs (AMD EPYC).", "Together these used 51 vCPU-minutes."]}}